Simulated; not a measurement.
{"formula": "Mg2Pd13", "space_group": "P-1", "property": "Bader charges", "method": {"name": "r²SCAN, with Bader's analysis of the density", "program": "our DFT code", "known_error": "In our tests on over 100 crystals, our DFT code's and VASP's mean charges of an element differed by 0.01 e in the median, and by about 0.3 e at most, in perchlorates, where our DFT code's match a calculation with all the electrons."}, "notes": ["Sites are numbered by element in the order of the structure's list, and are given only where an element's atoms differ by 0.05 e or more.", "A Bader charge is not an oxidation state: in a salt it's usually smaller, and in an alloy it also counts how the atoms share the space.", "Our own script averages the atoms' charges, and gives any maximum of the density on a bond between two like atoms of a non-metal or metalloid to those atoms.", "Electrons between the atoms, as in an electride, count as an atom's unless the density has a maximum there."], "caution": "The crystal's structure or ground state is in some doubt; see the notes after the results.", "values": {"mean_charges_e": {"Mg": 1.61, "Pd": -0.25}, "charges_of_unlike_sites_e": {"Pd1": -0.27, "Pd2": -0.3, "Pd3": -0.16, "Pd4": -0.29, "Pd5": -0.03, "Pd6": -0.43, "Pd7": -0.27}, "mean_basin_volumes_Å3": {"Mg": 5.4, "Pd": 16.6}}, "structure": {"cell": {"a": 4.812, "b": 6.795, "c": 7.328, "alpha": 71.61, "beta": 83.66, "gamma": 89.36}, "sites": [["Mg", "2i", 0.0712, 0.1433, 0.6056], ["Pd", "1a", 0, 0, 0], ["Pd", "2i", 0.136, 0.2629, 0.2035], ["Pd", "2i", 0.1996, 0.4041, 0.7994], ["Pd", "2i", 0.269, 0.5346, 0.3991], ["Pd", "2i", 0.3339, 0.6695, 0.0005], ["Pd", "2i", 0.39, 0.8048, 0.6003], ["Pd", "2i", 0.4679, 0.9339, 0.2008]], "relaxed_in": "r²SCAN", "starting_structure": "a calculated one from the Alexandria database"}, "ground_state": {"method": "r²SCAN", "program": "our DFT code", "energy_above_hull_meV_per_atom": 26, "magnetic_order": "ferromagnetic", "kind_of_order_is_decided_in_this_method": false}, "notes_on_the_results": {"notes": ["The remaining notes are on the crystal's structure and ground state.", "The magnetic order is undecided, since the lowest states are too close to rank with confidence. DFT often gives a metal weak moments that the real one lacks, so this one's may not be real."]}, "run_times": {"this_property": ["Our DFT code, r²SCAN single point with Bader charges (15 atoms, 420 k-points, spin-polarised): 2.3 min on 16 vCPUs (AMD EPYC)."]}}